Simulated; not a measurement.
{"what": "The least recoil energy that knocks As off a surface, as in sputtering and in the ion step of plasma atomic layer etching", "surface": "bare GaAs(110), then modified (added Cl: 4 in the cell, or 3.0 per nm²)", "kick": "It's given to the As atom, along the outward normal.", "series": "Other records change the material, its ending, the modifier, its coverage, the kicked atoms or the angle.", "method": "Born–Oppenheimer molecular dynamics in plane-wave PAW DFT, with r²SCAN in VASP, a cutoff of 400 eV and no dipole correction. It has a shifted 2×2 mesh, Gaussian smearing of 0.08 eV, whose free energy it follows, and the PAW files As, Cl and Ga_d.", "search": "The kicked atoms are given one common velocity, and the rest start still, at 0 K. Velocity Verlet moves them on VASP's forces, with no thermostat and a time step that keeps each move under about 0.1 Å. As bonds stretch, the electrons are solved again from spin-polarised starts, and a lower state is taken. A trial near the threshold then goes back to about where that state became the lower. The energy that it still gains is added to the outward motion of the kicked atoms and their ligands. A trial ends once the leading atom has turned back, or has come clear, with whatever it carries, by 2.5 Å more than the covalent radii's sum and at least 4 Å, or by 0.8 Å less once it's over the whole slab and pulled by under 0.2 eV/Å. One that does neither in 1.6 ps or 700 steps, or that nears the slab's next image, counts as not leaving. One that is clear counts as leaving if it has energy to spare. That is its kinetic energy along the normal, less the binding that remains and the numerical drift of the total energy, of which a hot molecule, or one with atoms that weren't kicked, is charged only its rise's share. The binding comes from the slab and the fragment calculated apart, each neutral and as it stands. Kicks are tried until one that takes it off and one that doesn't lie within 6%. That assumes that a stronger kick never does less, which can fail where the atom runs into others or can take them with it. Where that seemed likely, a weaker kick was tried too.", "limits": "This is one site and one direction, and counts only the first flight. What leaves is taken to be neutral, and the electrons stay in their lowest state that was found. Their total spin is free to change, which a real flight may be too quick for, and would then cost more. There are no vibrations, which would spread the threshold, and no spin–orbit coupling, which would lower it for a heavy open-shell atom. It isn't the ion energy at which sputtering begins, since an ion passes on only part of its energy, and that has to be turned outwards.", "check_against_measurements": "Three thresholds in r²SCAN were checked against electron-beam damage. A threshold's largest part is the energy to free an atom, which was checked by 24 elements' cohesive energies, without zero-point or spin–orbit terms. In r²SCAN those are a mean of 0.36 eV (6%) off, and the differences between elements 0.51 eV (25%), of which 94% have the right sign. The three thresholds meet the marks that were set beforehand, and those differences miss theirs, of 20%. Neither check has a surface of this sort, so it's unchecked.", "slab": "Ga₃₀As₃₀Cl₄, over 135 Å². The slab was cut from the bulk crystal, with 5 atomic layers and a bare, relaxed back. The lowest 2 are held. The modified layer is the lowest, in r²SCAN+rVV10 in our DFT code, of those that learned potentials proposed after 4,822 trial structures. A plasma leaves a layer that is less ordered, and often thicker. Its lattice is r²SCAN+rVV10's, from our DFT code. Its free atoms were relaxed in r²SCAN in VASP, to a largest force of 0.04 eV/Å.", "threshold_in_r²SCAN": {"eV": 6.17, "between_eV": [6.006, 6.337], "found": "as the middle of those two kicks, to within 2.7%", "the_As_leaves_just_above_it_as": "As", "ratio_to_the_frozen_removal_energy": 1.21}, "the_kicked_atoms": {"about": "In r²SCAN, before the kick. Bonds are judged by distance, up to 1.25 times the covalent radii's sum, but none is counted between a compound's cations, and only one for an H on a non-metal. Bader's charges scatter by about 0.1 e between like atoms.", "kicked_mass_Da": 74.9, "depth_of_the_As_under_the_highest_atom_Å": 0.5, "bonds_to_the_rest_Å": {"As–Ga": [2.51, 2.65], "As–As": [2.51]}, "Bader_charges_e": {"the_kicked_As": -0.25, "mean_of_the_atoms_that_hold_it": {"As": -0.53, "Ga": 0.72}}, "the_slab's_gap_on_these_k_points_eV": 1.63}, "frozen_removal_energy": {"about": "The energy to take the kicked atoms far away with every atom frozen, theirs and the slab's, as single points on the r²SCAN structure. The slab and the free atoms are each neutral, and each the lowest that a few starting spins led to. The other methods start from r²SCAN's electronic states, and only rVV10 has long-range dispersion. Nothing relaxes, so it's more than a desorption energy.", "eV": {"r²SCAN": 5.1, "r²SCAN+rVV10": 5.27, "PBEsol": 5.39, "RPBE": 4.48, "HSE06": 5.11}, "the_methods": "agree that it costs energy", "spread_eV": 0.91, "spread_%_of_r²SCAN's": 17.8, "moments_in_r²SCAN_μB": {"free As": 3, "the slab that is left": 1.0}}, "trials_in_r²SCAN": [{"kick_eV": 6.006, "outcome": "the As turned back", "after_fs": 321, "steps_calculated": 81, "highest_rise_Å": 3.23, "gained_by_changes_of_spin_state_eV": 0.02, "drift_of_the_total_energy_%_of_the_kick": 0.2}, {"kick_eV": 6.337, "outcome": "As leaves", "after_fs": 172, "steps_calculated": 48, "highest_rise_Å": 3.39, "kinetic_energy_along_the_normal_eV": 0.56, "binding_that_remains_eV": 0.09, "spare_eV": 0.46, "gained_by_changes_of_spin_state_eV": 0.02, "drift_of_the_total_energy_%_of_the_kick": 0.1}, {"kick_eV": 6.686, "outcome": "As leaves", "after_fs": 133, "steps_calculated": 40, "highest_rise_Å": 3.17, "kinetic_energy_along_the_normal_eV": 1.06, "binding_that_remains_eV": 0.11, "spare_eV": 0.94, "gained_by_changes_of_spin_state_eV": 0.03, "drift_of_the_total_energy_%_of_the_kick": 0.1}, {"kick_eV": 7.443, "outcome": "As leaves", "after_fs": 101, "steps_calculated": 36, "highest_rise_Å": 2.97, "kinetic_energy_along_the_normal_eV": 1.97, "binding_that_remains_eV": 0.12, "spare_eV": 1.84, "gained_by_changes_of_spin_state_eV": 0.04, "drift_of_the_total_energy_%_of_the_kick": 0.1}], "the_slowest_flight_that_left": {"about": "In r²SCAN, after the kick of 6.337 eV. The rise, the kinetic energy and the pull are along the normal, for the centre of mass of the kicked atoms with any ligands that hung on them, less any that have broken away. Their moment is that within the PAW spheres, which hold only part of it.", "columns": ["fs", "rise_Å", "kinetic_energy_eV", "the_cell's_potential_energy_eV", "pull_back_eV_per_Å", "moment_μB"], "rows": [[14.42, 0.57, 5.32, 1.0, 3.15, 0.0], [27.38, 1.01, 3.74, 2.5, 3.8, 0.0], [47.23, 1.53, 1.93, 4.09, 2.78, 0.61], [73.39, 2.03, 1.12, 4.79, 0.78, 1.12], [104.65, 2.52, 0.82, 4.73, 0.48, 1.2], [140.37, 3.01, 0.65, 4.45, 0.27, 1.25]], "hardest_pull_eV_per_Å": 3.8, "at_a_rise_of_Å": 1.01, "as_As_comes_clear": {"angle_from_the_normal_deg": 23, "kinetic_energy_of_its_sideways_motion_eV": 0.1, "kinetic_energy_of_the_slab_eV": 1.32, "largest_move_of_an_atom_of_the_slab_Å": 0.92}}, "least_energy_of_a_particle_that_could_give_the_kick": {"about": "By the kinematics of one elastic head-on collision, from the r²SCAN threshold. They hold only for one direct hit from behind the atom, as by an electron that has crossed a thin foil, and aren't thresholds for a plasma's ions.", "an_ion_eV": {"He": 32.0, "Ne": 9.23, "Ar": 6.8, "Kr": 6.19, "Xe": 6.67}, "an_electron_keV": 179.0}, "tests_of_the_method": {"The frozen removal energy in r²SCAN on a Γ-centred 3×3 mesh": {"eV": 5.09, "difference_eV": -0.01, "difference_%": -0.1}}, "structure": {"about": "In Å, with atoms counted from 0.", "cell": [[11.98, 0.0, 0.0], [0.0, 11.295, 0.0], [0.0, 0.0, 24.1]], "symbols": ["Ga", "Ga", "Ga", "Ga", "Ga", "Ga", "As", "As", "As", "As", "As", "As", "Ga", "Ga", "Ga", "Ga", "Ga", "Ga", "As", "As", "As", "As", "As", "As", "Ga", "Ga", "Ga", "Ga", "Ga", "Ga", "As", "As", "As", "As", "As", "As", "Ga", "Ga", "Ga", "Ga", "Ga", "Ga", "As", "As", "As", "As", "As", "As", "Ga", "Ga", "Ga", "Ga", "Ga", "Ga", "As", "As", "As", "As", "As", "As", "Cl", "Cl", "Cl", "Cl"], "positions": [[7.987, 0.396, 2.671], [7.987, 6.044, 2.671], [0.0, 0.397, 2.671], [0.0, 6.044, 2.671], [3.993, 0.396, 2.671], [3.993, 6.044, 2.671], [9.984, 1.584, 2.0], [9.984, 7.231, 2.0], [1.997, 1.584, 2.0], [1.997, 7.231, 2.0], [5.99, 1.583, 2.001], [5.99, 7.231, 2.0], [9.984, 2.787, 4.159], [9.984, 8.434, 4.158], [1.996, 2.787, 4.159], [1.997, 8.434, 4.158], [5.99, 2.787, 4.159], [5.99, 8.434, 4.159], [0.0, 4.211, 4.239], [0.0, 9.858, 4.238], [3.993, 4.21, 4.238], [3.994, 9.858, 4.238], [7.987, 4.21, 4.238], [7.987, 9.858, 4.238], [0.067, 5.555, 6.302], [0.028, 11.366, 6.213], [3.955, 5.551, 6.308], [3.966, 11.359, 6.217], [7.978, 5.567, 6.289], [7.985, 11.375, 6.242], [2.006, 7.032, 6.215], [1.996, 1.509, 6.291], [5.974, 6.962, 6.158], [5.983, 1.485, 6.25], [10.001, 6.936, 6.141], [9.991, 1.49, 6.253], [1.999, 8.429, 8.228], [2.054, 2.524, 8.612], [5.991, 8.458, 8.033], [5.957, 2.945, 8.241], [9.978, 8.477, 7.969], [9.992, 2.949, 8.244], [4.0, 9.837, 8.078], [3.912, 4.247, 8.412], [7.983, 9.859, 8.153], [7.978, 4.351, 8.444], [-0.006, 9.841, 8.065], [0.104, 4.205, 8.424], [4.087, -0.384, 10.248], [3.886, 5.855, 10.337], [7.985, -1.305, 10.622], [7.979, 6.022, 10.374], [-0.086, -0.386, 10.239], [0.178, 6.146, 9.93], [5.769, -1.865, 11.658], [5.901, 7.376, 10.218], [10.222, -1.864, 11.638], [10.057, 7.402, 10.179], [1.999, 1.064, 10.704], [2.051, 7.464, 10.509], [10.11, 1.464, 10.031], [3.984, 4.565, 12.088], [5.868, 1.44, 10.018], [8.129, 4.801, 12.157]], "held_atoms": [0, 1, 2, 3, 4, 5, 6, 7, 8, 9, 10, 11, 12, 13, 14, 15, 16, 17, 18, 19, 20, 21, 22, 23], "kicked_atoms": [54], "direction_of_the_kick": [0, 0, 1], "moves_of_over_0.2_Å_by_the_end_of_the_trial_at_6.337_eV": {"Ga 29": [0.0, -0.16, 0.16], "Ga 38": [0.13, -0.15, 0.31], "As 42": [0.08, -0.06, 0.26], "As 44": [-0.08, 0.06, 0.32], "Ga 48": [-0.57, 0.63, -0.35], "Ga 49": [0.19, 0.09, 0.07], "Ga 50": [-0.25, -0.28, 0.56], "As 54": [0.52, 0.15, 3.39], "As 55": [0.14, 0.1, 0.43], "As 56": [0.18, -0.19, 0.13], "As 58": [-0.32, 0.24, 0.16], "Cl 62": [-0.26, -0.2, 0.18], "Cl 63": [0.15, -0.15, 0.03]}}, "run_times": ["r²SCAN relaxation in VASP (64 atoms): 1,073 s on 32 vCPUs (AMD EPYC).", "single point in VASP (r²SCAN), 7 runs (63 to 64 atoms): 234 to 1,681 s each on 32 vCPUs (AMD EPYC).", "single points of a free atom or molecule in VASP, in several spin states (r²SCAN) (1 atoms): 26 s on 16 vCPUs (Intel Xeon).", "a leg of a r²SCAN trajectory in VASP, 11 runs (64 atoms): 1,203 to 5,030 s each on 32 vCPUs (AMD EPYC, Intel Xeon).", "single points in VASP (r²SCAN, r²SCAN+rVV10, PBEsol, RPBE), 2 runs (63 to 64 atoms): 322 to 663 s each on 32 vCPUs (Intel Xeon).", "single points of a free atom or molecule in VASP, in several spin states (r²SCAN, r²SCAN+rVV10, PBEsol, RPBE) (1 atoms): 74 s on 16 vCPUs (AMD EPYC).", "r²SCAN single point in VASP, with Bader's charges by critic2 (64 atoms): 239 s on 32 vCPUs (AMD EPYC).", "single points in VASP (r²SCAN, HSE06), 2 runs (63 to 64 atoms): 2,747 to 4,856 s each on 32 vCPUs (AMD EPYC, Intel Xeon).", "single points of a free atom or molecule in VASP, in several spin states (r²SCAN, HSE06) (1 atoms): 44 s on 16 vCPUs (AMD EPYC)."]}